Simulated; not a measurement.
{"formula": "NiRuRh2", "space_group": "I4/mmm", "property": "relaxed structure and formation energy", "method": {"name": "r²SCAN", "program": "dft", "known_error": "On alloys and other crystals with few anions or none in our tests, it missed measured formation enthalpies by 0.05 eV per atom and volumes by 1.5% on average. Its competing phases and elements may have used any of our builds. Put on one zero, their energies agreed within 0.13 meV per atom in nine of ten, but about one magnetic run in fifty ended in another state."}, "notes": ["A learned potential took the relaxation's first steps, and DFT finished it. No distortion of lower symmetry was looked for, except any that an order of spins or orbitals brings, so the crystal may be unstable against one.", "The hull is built from a list of measured and predicted phases of these elements, in the same method. Most of those were relaxed by a learned potential and then loosely by DFT, which in a few left the potential's cell as it was.", "In our tests the cohesive energies of 22 transition metals missed by 0.4 eV per atom on average, and a compound carries its elements' errors in proportion.", "The states at the Fermi level are averaged over about 0.1 eV.", "The formation energy is relative to ferromagnetic fcc Ni, hcp Ru and fcc Rh.", "Our list of phases has no other structure of this formula, so none was compared."], "structure": {"cell": {"a": 3.706, "c": 7.519}, "sites": [["Ni", "2a", 0, 0, 0], ["Ru", "2b", 0, 0, 0.5], ["Rh", "4d", 0, 0.5, 0.25]], "relaxed_in": "r²SCAN", "before_relaxation": {"source": "a calculated one from the Alexandria database", "space_group": "I4/mmm", "cell": {"a": 3.751, "c": 7.612}, "sites": [["Ni", "2a", 0, 0, 0], ["Ru", "2b", 0, 0, 0.5], ["Rh", "4d", 0, 0.5, 0.25]]}}, "values": {"formation_energy_eV_per_atom": 0.059, "energy_above_hull_meV_per_atom": 64, "cohesive_energy_eV_per_atom": 5.4, "band_gap_eV": 0.0, "states_at_fermi_level_per_eV_per_atom": 1.18, "unenhanced_sommerfeld_coefficient_mJ_per_K2_per_mol_of_atoms": 2.79, "density_g_per_cm3": 11.76, "volume_Å3_per_atom": 12.91, "magnetic_order": "none", "dimensions_of_bonding": 3, "is_polar": false, "nearest_neighbours_Å": {"Ni–Ru": 2.62, "Rh–Rh": 2.62}, "neighbours": {"Ni": "4 Ru at 2.62 Å and 8 Rh at 2.64 Å [cuboctahedron]", "Ru": "4 Ni at 2.62 Å and 8 Rh at 2.64 Å [cuboctahedron]", "Rh": "4 Rh at 2.62 Å, 4 Ni at 2.64 Å and 4 Ru at 2.64 Å [cuboctahedron]"}, "shortest_distances_of_other_pairs_Å": {"Ni–Ni": 3.71, "Ru–Ru": 3.71}, "lowest_mixture_of_other_formulas": [{"formula": "RuRh", "space_group": "P-3m1", "share_of_atoms": 0.446, "formation_energy_eV_per_atom": -0.008, "structure_is_from": "Alexandria"}, {"formula": "Ni4Rh", "space_group": "I4/m", "share_of_atoms": 0.312, "formation_energy_eV_per_atom": -0.002, "structure_is_from": "Alexandria"}, {"formula": "RuRh8", "space_group": "I4/mmm", "share_of_atoms": 0.241, "formation_energy_eV_per_atom": -0.002, "structure_is_from": "Alexandria"}], "energy_above_that_mixture_meV_per_atom": 64}, "notes_on_the_results": {"notes": ["Weak moments appear on a coarse mesh of k-points, but not on the finest."]}, "run_times": {"relaxation_and_ground_state": ["The learned potential PET-OMat, first guess at the structure, which DFT may not use (4 atoms): 11 s on 4 vCPUs (AMD EPYC).", "r²SCAN single point, 9 runs: from 7 s (4 atoms, 864 k-points, light settings) to 33 s (8 atoms, 432 k-points, spin-polarised, light settings) on 4 vCPUs (Intel Xeon), summing to 2.5 min.", "r²SCAN single point (8 atoms, 512 k-points, spin-polarised, light settings): 27 s on 16 vCPUs (Intel Xeon).", "r²SCAN relaxation, 2 runs (4 atoms, 800 k-points, spin-polarised, 5 steps): 24 to 25 s each on 4 vCPUs (Intel Xeon).", "r²SCAN relaxation, 2 runs (4 atoms, 3,888 k-points, spin-polarised, 5 steps): 25 to 30 s each on 16 vCPUs (Intel Xeon).", "r²SCAN single point with band energies (4 atoms, 864 k-points, bands at 336 k-points): 17 s on 4 vCPUs (Intel Xeon).", "Together these used 37 vCPU-minutes."]}}